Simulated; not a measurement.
{"formula": "Zn", "space_group": "P6_3/mmc", "property": "the elastic constants, and the bulk, shear and Young's moduli", "method": {"name": "small strains, starting from the crystal as relaxed in r²SCAN", "program": "VASP 6.6.1", "run_in": "r²SCAN", "as_run": ["VASP strained the relaxed crystal, in r²SCAN."], "by_quantity": ["bulk modulus: r²SCAN, Hill's mean"], "in_general": "The cell is strained slightly along each independent direction, its atoms are relaxed, and the elastic constants are read from the stresses, in the ground state's own method and magnetic order. The moduli are Hill's means for a dense polycrystal at 0 K. They say how a perfect crystal gives at first, and nothing of when it yields or breaks. Our DFT code, VASP or ABINIT gives the forces and stresses, and our own scripts fit the constants to them. Outside our DFT code they also relax the atoms, and they correct VASP's stress for its cutoff."}, "notes": ["VASP strained the relaxed crystal, in r²SCAN."], "caution": "Some of these results are doubtful; see the notes after them.", "structure": {"cell": {"a": 2.602, "c": 4.954}, "sites": [["Zn", "2c", "1/3", "2/3", 0.25]], "relaxed_in": "r²SCAN", "starting_structure": "a measured one from the Crystallography Open Database"}, "values": {"bulk_modulus_in_GPa": 74, "shear_modulus_in_GPa": 43, "Young's_modulus_in_GPa": 107}, "notes_on_the_results": {"notes": ["Elastic constants in GPa (atoms relaxed under strains of about 2%, x along a and y in the plane of a and b): C₁₁ = 211, C₁₂ = 54.8, C₁₃ = 58.1, C₃₃ = 56.3, C₄₄ = 37.5.", "A polycrystal, by Hill's mean: bulk modulus 73.7 GPa, shear modulus 42.7 GPa, Young's modulus 107 GPa, Poisson's ratio 0.26. The crystal is so anisotropic that the mean is only a rough guide, since Reuss's and Voigt's bounds put the bulk modulus between 56.2 and 91.1 GPa and the shear modulus between 34.3 and 51.1 GPa."]}, "run_times": {"this_calculation": ["The learned potential PET-OMat, finite-difference Hessian to precondition DFT's relaxation, 4 runs (2 atoms): 1 to 10 s each on 4 vCPUs (AMD EPYC), summing to 22 s.", "VASP, r²SCAN relaxation in a fixed cell for the elastic constants, 2 runs (2 atoms, 16,337 k-points, 1 step): 43 to 76 s each on 16 vCPUs (Intel Xeon).", "VASP, r²SCAN relaxation in a fixed cell for the elastic constants, 2 runs (2 atoms, 16,337 k-points, 2 steps): 8.4 to 11 min each on 32 vCPUs.", "Together these used 11 vCPU-hours."]}}